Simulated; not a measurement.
{"formula": "Zr3RuZn2", "space_group": "P-3m1", "property": "optical response and colour of a metal", "method": {"name": "r²SCAN", "program": "dft", "known_error": "In our tests on 21 metals, its reflectance near 633 nm missed the measured one by 4 percentage points in the median, but by 19 to 28 in copper, TiN and AuAl₂, and in an earlier test by 38 in VN."}, "notes": ["The spectrum is that of independent particles, without local fields or spin–orbit coupling. The free electrons' damping isn't calculated, but taken as 0.1 eV. The transitions between bands are smeared by 0.1 eV, and their lifetimes, which would smooth peaks and dips, are left out.", "A reflectance is a flat surface's at normal incidence, and the colour is that of its mirror reflection in daylight. They and ε are means over polarisations. The film is free-standing and has that mean ε, and the sunlight is AM1.5G. The sphere is far smaller than the wavelength, and a value for a range is a mean over photon energy. The dip is the lowest clear local minimum from 390 to 750 nm, and its place is only rough.", "The lowest plasmon is taken as the first energy at which ε₁ rises through zero with an ε₂ under 2, or under 5 if that zero is sharp. The strongest peak of energy loss can lie far higher. Over 8 eV ε₁ often grazes zero, so the plasmon can be many eV wide, and another zero could have counted. Its energy hasn't been tested against measurement."], "structure": {"cell": {"a": 4.654, "c": 5.764}, "sites": [["Zr", "1a", 0, 0, 0], ["Zr", "2d", "1/3", "2/3", 0.3322], ["Ru", "1b", 0, 0, 0.5], ["Zn", "2d", "1/3", "2/3", 0.8252]], "relaxed_in": "r²SCAN", "starting_structure": "a calculated one from the Alexandria database"}, "values": {"unscreened_plasma_energy_of_free_electrons_eV": 2.12, "least_unscreened_plasma_energy_over_polarisations_eV": 1.83, "polarisation_of_plasmon_and_onset": "across c", "lowest_plasmon_eV": 16.38, "interband_onset_eV": null, "reflectance_percent": {"450 nm": 46, "550 nm": 55, "633 nm": 58, "650 nm": 59}, "permittivity_at_633_nm": {"ε1": -1.7, "ε2": 24}, "dip_in_reflectance": {"wavelength_nm": 440, "reflectance_percent": 45}, "interband_ε2": {"0.5 eV": 59, "0.75 eV": 48, "1 eV": 43, "1.25 eV": 36, "1.5 eV": 34, "2 eV": 23, "3 eV": 16, "5 eV": 7.6}, "plasmonic_quality_−ε1/ε2_at_633_nm": 0.07, "colour_CIELAB": {"L*": 79, "a*": -1, "b*": 8, "C*": 8}, "sunlight_absorbed_by_an_opaque_piece_percent": 42, "daylight_through_a_10_nm_film_percent": 22, "width_of_hyperbolic_range_eV": 0.0, "absorption_of_a_small_sphere_in_water_um2_per_um3": {"400 to 700 nm": 14, "700 to 1350 nm": 3.7}, "mean_interband_ε2_from_800_to_2500_nm": 43}, "ground_state": {"method": "r²SCAN", "program": "dft", "energy_above_hull_meV_per_atom": 54, "magnetic_order": "none"}, "notes_on_the_results": {"notes": ["The free electrons' plasma energy is 2.12 eV (2.2 across c and 1.8 along c). The plasmon is given for light polarised across c, where the crystal conducts best. That polarisation's ε₁ first rises through zero at 0.22 eV, but with an ε₂ of 109 that is too damped to count as a plasmon. The lowest zero that is sharp, or has little loss, is the plasmon at 16.38 eV.", "For light polarised across c, the ε₂ of the transitions between bands is already over 1 at 0.3 eV, the lowest energy that is looked at, so no onset is given. A clear window, in which it stays under 1 just above the plasmon, is looked for only where the plasmon lies under 5 eV.", "The absorption of a small sphere of it in water has no strong, clear peak between 0.5 and 5 eV, but rises to 72 μm² per μm³ by 5 eV. The sphere's plasmon needs ε₁ near −3.5 and a small ε₂.", "From 2.48 eV to 2.72 eV, ε₁ is negative for one polarisation and positive for another, and that is the widest of several such stretches. But to count as hyperbolic it has to be larger in size than ε₂ in both, and no such range is 0.05 eV wide. Within that stretch it comes nearest at 2.57 eV, where ε is −1.4 + 16i across c and 1.3 + 14i along c."]}, "run_times": {"this_property": ["r²SCAN single point with independent-particle optics (6 atoms, 800 k-points, 92 bands, k·p interpolation between the k-points): 95 s on 4 vCPUs (Intel Xeon)."]}}